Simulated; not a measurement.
{"material": "amorphous InGaZnO₄", "defect": "Li in place of Zn", "method": "These results are calculated by density functional theory, in the hybrid HSE06 unless a key names another functional. The film is modelled by 6 periodic cells, with no surface, which were chosen from 8 for a low energy and a wide gap. First the learned potential PET-MAD-S 1.6 quenched them from the melt at about 60 K/ps, with springs to keep hot anions from pairing. r²SCAN then aged each by keeping whichever of over 100 local disturbances lowered it, and r²SCAN+rVV10 relaxed it to zero stress. Plain r²SCAN then relaxed its atoms once more. Each site is a random Zn atom of a cell. The film only relaxes about the defect, and isn't melted or annealed with it, so an impurity that was there during growth may be bonded otherwise. Our plane-wave PAW DFT code relaxed each charge at fixed volume and spin, first in r²SCAN (500 eV) from distorted starts and from the neighbouring charges' structures, and then in HSE06 (450 eV) from the best of those, at the k-point (¼, ¼, ¼), with Γ too for the band edges. Spin–orbit coupling and zero-point motion are left out. Charged cells have Kumagai and Oba's correction, and vertical levels that of Gake et al., both in our own code, with the film's dielectric constants from perturbation theory in r²SCAN, at Γ in one to three of its cells.", "known_error": "In our tests, mostly on vacancies, H and main-group guests in oxides and nitrides, a site's thermodynamic level in HSE06 moved by 0.05 eV in VASP at the same structures (root mean square), by 0.2 in a cell four times as large, and by 0.2 with 60% more starts, which moved a mean of six sites by 0.1. Most hardly moved, and a few by 1 eV or more. Those starts moved HSE06's vertical levels by 0.4 eV, and formation energies in both HSE06 and r²SCAN by 0.2, apart from two sites in Si₃N₄. Where we compared them, HSE06's gaps of such cells lay from about 1.5 eV under measured ones (SiO₂ and AlN) to about 1 over (Nb₂O₅), so whether a level near an edge is in a real film's gap isn't settled.", "check_against_measurements": "In HSE06, eleven vertical levels in amorphous oxides were 0.9 eV from measured absorption, photoemission and detrapping energies (root mean square), which misses our bar of 0.6, though an absorption also has the attraction that these leave out. The error in a change was 1.2 eV, against 2.1 for predicting none. HSE06's thermodynamic levels in two silicate glasses failed against redox potentials in melts: under 80% of pairs were in order, and changes were worse than predicting none. A melt compensates each charge and these cells don't, and the errors follow the defect's charge, by about 1 eV for each unit.", "definitions": "A level is the Fermi level at which two relaxed charges are equal in energy, whatever barrier lies between them. A vertical level keeps the atoms of its first charge, and has no attraction between electron and hole. Each method's edges are its own highest filled and lowest empty levels of the same cell with nothing added. They can be tail states, and they and the film's own traps can lie on the miscoordinated atoms that a fast quench leaves. U is the level at which a charge gains an electron less that at which it loses one. It is given only at sites where every carrier is on or beside the defect, and the spin on the Li changes in both steps with no bond between anions made or broken, so its mean needn't be the difference of the mean levels. A carrier counts as spread if under about half of it lies in a sphere of 15 atoms' volume. So small a cell can't hold a shallow, hydrogen-like state. A state with no unpaired electron is spin-restricted. Each method has its own state of each charge, which is the lowest that it found, except that one with a spread carrier has to be 0.7 eV lower to count, and one with a carrier trapped elsewhere 0.5 eV. Charges that weren't tried can be lower, as the film itself can trap further carriers. A bond is any contact within 0.45 Å of the covalent radii's sum that no third atom bridges at over 80°. Formation energies have the Fermi level at the method's own valence edge, and exchange atoms with bcc Li and hcp Zn. They leave out what the glass itself gained, where undoing the defect shows a gain. If the Li held all the change, its formal valence would be the charge plus 2.", "charges_tried": ["0", "−1"], "sites": 6, "levels": [{"charges": "0/−1", "above_valence_edge_in_hse06_ev": {"mean": 0.8, "standard_deviation": 0.17, "sites": 6}, "below_conduction_edge_in_hse06_ev": {"mean": 1.89, "standard_deviation": 0.23, "sites": 6}, "above_valence_edge_by_site_in_hse06_ev": [0.52, 0.65, 0.85, 0.83, 0.97, 0.94], "above_valence_edge_where_all_carriers_are_on_or_beside_the_defect_in_hse06_ev": {"mean": 0.78, "standard_deviation": 0.19, "sites": 5}, "above_valence_edge_in_r2scan_ev": {"mean": 0.21, "standard_deviation": 0.07, "sites": 6}, "notes_on_hse06": ["At 5 of the 6 sites the spin changes on the atoms beside the Li, and hardly on the Li itself.", "At 1 of the 6 sites a carrier lies mainly on the film's atoms beyond the defect's first neighbours at charge 0, in a trap that the film has anyway or that the defect made."]}], "vertical_levels": [{"from_charge": "0", "to_charge": "−1", "above_valence_edge_in_hse06_ev": {"mean": 2.36, "standard_deviation": 0.26, "sites": 5}, "below_conduction_edge_in_hse06_ev": {"mean": 0.33, "standard_deviation": 0.24, "sites": 5}, "above_valence_edge_by_site_in_hse06_ev": [2.58, 1.98, null, 2.57, 2.42, 2.25], "notes_on_hse06": ["At 1 of the 6 sites there is no value, as a carrier lay away from the defect, the orbital nearest the gap wasn't the defect's, the changed state wasn't found on it, or a calculation failed. The mean leaves such sites out."]}, {"from_charge": "−1", "to_charge": "0", "above_valence_edge_in_hse06_ev": {"mean": -0.19, "sites": 1}, "below_conduction_edge_in_hse06_ev": {"mean": 2.69, "sites": 1}, "above_valence_edge_by_site_in_hse06_ev": [null, null, null, null, -0.19, null], "notes_on_hse06": ["At 5 of the 6 sites there is no value, as a carrier lay away from the defect, the orbital nearest the gap wasn't the defect's, the changed state wasn't found on it, or a calculation failed. The mean leaves such sites out.", "At 1 of the 6 sites it lies within the valence band."]}], "states_in_hse06": [{"charge": "0", "sites_by_where_its_carriers_lie": {"on or beside the defect": 5, "some trapped elsewhere in the film": 1}, "sites_where_it_is_the_lowest_of_the_charges_tried_somewhere_in_the_gap": 6, "sites_by_unpaired_electrons": {"1": 6}, "sites_by_element_with_most_spin": {"O": 6}, "the_guests_spin_and_bonds_are_of": "the 5 of these sites with no carrier elsewhere", "spin_on_the_added_Li_where_the_state_has_unpaired_electrons": {"mean": 0.0, "standard_deviation": 0.0, "sites": 5}, "bonds_of_the_added_Li": {"O": {"mean_number": 4.2, "mean_length_angstrom": 2.0}}, "formation_energy_in_r2scan_ev": {"mean": 0.57, "standard_deviation": 0.21, "sites": 6}}, {"charge": "−1", "sites_where_it_is_the_lowest_of_the_charges_tried_somewhere_in_the_gap": 6, "sites_by_unpaired_electrons": {"0": 6}, "bonds_of_the_added_Li": {"O": {"mean_number": 4.0, "mean_length_angstrom": 1.98}}, "formation_energy_in_r2scan_ev": {"mean": 0.77, "standard_deviation": 0.16, "sites": 6}}], "film": {"cells": 6, "atoms_in_a_cell": {"Ga": 15, "In": 15, "O": 60, "Zn": 15}, "atoms_of_all_its_cells_by_number_of_bonds_in_r2scan": {"Ga": {"4": 48, "5": 37, "6": 5}, "In": {"5": 43, "6": 47}, "O": {"2": 1, "3": 147, "4": 210, "5": 2}, "Zn": {"3": 1, "4": 60, "5": 28, "6": 1}}, "density_in_r2scan_rvv10_g_per_cm3": 6.09, "static_dielectric_constant_in_r2scan": 12.78, "electronic_dielectric_constant_in_r2scan": 4.14, "gap_in_hse06_ev": 2.69, "gap_in_r2scan_ev": 1.5, "cells_found_to_trap_one_hole_stably_with_nothing_added_in_hse06": "6 of 6", "level_of_that_hole_above_valence_edge_in_hse06_ev": {"mean": 0.62, "standard_deviation": 0.11, "sites": 6}, "cells_found_to_trap_one_electron_stably_with_nothing_added_in_hse06": "0 of 6"}, "run_times": ["a batch of r²SCAN relaxations in our DFT code, 48 runs (105 atoms): 16 to 713 s each on 16 vCPUs (AMD EPYC, Intel Xeon).", "a batch of r²SCAN single points in our DFT code, 6 runs (105 atoms): 10 to 14 s each on 16 vCPUs (AMD EPYC).", "a batch of HSE06 relaxations in our DFT code, 27 runs (105 atoms): 83 to 2,231 s each on 16 vCPUs (AMD EPYC).", "a batch of HSE06 single points in our DFT code, 11 runs (105 atoms): 35 to 565 s each on 16 vCPUs (AMD EPYC)."]}